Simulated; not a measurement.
{"formula": "SrAu3Al2", "space_group": "Cmcm", "property": "Mössbauer parameters", "of": {"nucleus": "197Au"}, "method": {"name": "r²SCAN", "program": "dft", "known_error": "Those of linear gold(I) were 11 to 38% too small, and those of square-planar gold(III) up to 1.9 mm/s off, most of all where the measured one is near zero."}, "notes": ["Spin–orbit coupling is left out, which can move the gradients at and beside Au. In our tests it moved some heavy elements' by next to nothing, and Bi's in Bi₂Se₃ by over half.", "Where the asymmetry is near 1, the signs and Vzz's axis say little.", "The line was fitted to shifts from −1.47 to +2.45 mm/s, so one outside that range may be further off."], "values": {"sites": {"Au1": {"isomer_shift_mm_per_s": null, "quadrupole_splitting_mm_per_s": -2.0, "Vzz_1e21_V_per_m2": -18.0, "asymmetry": 0.54, "Vzz_axis": "along a"}, "Au2": {"isomer_shift_mm_per_s": null, "quadrupole_splitting_mm_per_s": -2.87, "Vzz_1e21_V_per_m2": -24.1, "asymmetry": 0.89, "Vzz_axis": "at 34° to its shortest bond (to Al)"}}}, "structure": {"cell": {"a": 10.728, "b": 8.503, "c": 5.515}, "sites": [["Sr", "4c", 0, 0.1803, 0.25], ["Au", "4c", 0, 0.5679, 0.25], ["Au", "8g", 0.1917, 0.7896, 0.25], ["Al", "8e", 0.2968, 0, 0]], "relaxed_in": "r²SCAN", "starting_structure": "a calculated one from the Alexandria database"}, "ground_state": {"method": "r²SCAN", "program": "dft", "energy_above_hull_meV_per_atom": 0, "magnetic_order": "none"}, "notes_on_the_results": {"notes": ["The parameters are for atoms at rest. Velocities are for the γ ray of 77.3 keV. The splitting has the sign of eQVzz, for the ground level's tabulated quadrupole moment Q of +547 mb (Stone, IAEA, INDC(NDS)-0833, 2021). A site's number counts its element's sites in the structure's order.", "At Au1 the isomer shift comes out as +3.64 mm/s.", "At Au2 the isomer shift comes out as +4.32 mm/s.", "By Löwdin's projections in the DFT code, Au1's d orbitals hold 9.63 electrons, and dxy + dx²−y² − (dxz + dyz)/2 − dz² is +0.08, with z along the axis of Vzz; Au2's d orbitals hold 9.63 electrons, and dxy + dx²−y² − (dxz + dyz)/2 − dz² is +0.08, with z along the axis of Vzz. These counts move charge from anions to cations, so they compare only between sites with like neighbours, and to about 0.03 electron. A positive imbalance makes Vzz more positive, but uneven p orbitals, which aren't counted, often outweigh it.", "The isomer shift is against a source in Pt, from the density at the nucleus by a straight line that is fitted to the measured shifts of 12 sites. It misses those by nearly a fifth of their range, so the shift isn't given as a value."]}, "run_times": {"this_property": ["r²SCAN single point with electric field gradients (12 atoms, 720 k-points): 2.0 min on 4 vCPUs (Intel Xeon).", "r²SCAN single point with electric field gradients on a coarser k-mesh as a check (12 atoms, 360 k-points): 60 s on 4 vCPUs (Intel Xeon).", "r²SCAN single point (12 atoms, 360 k-points): 16 s on 16 vCPUs (AMD EPYC).", "Together these used 16 vCPU-minutes."]}}